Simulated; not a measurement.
{"formula": "NdBi2O4I", "space_group": "P4/mmm", "property": "Seebeck coefficient against doping and temperature", "of": {"carriers": "electrons"}, "method": {"name": "Boltzmann equation at a constant relaxation time, on r²SCAN's bands with spin–orbit coupling", "program": "VASP 6.6.1 and BoltzTraP2 26.3.1", "known_error": "In our only tests with gaps over 1 eV in r²SCAN, on three oxides and TiCoSb, whose gaps reach 2.2 eV, it fell short of all 14 measured coefficients, typically by a third."}, "notes": ["The bands are VASP's, with its own PAW files, since our DFT code can't give spin–orbit coupling with the PAW files that we made to hold 4f in the core. So their gap without the coupling can differ from the ground state's.", "BoltzTraP2 interpolated the bands from 235 k-points that symmetry leaves distinct, and misses further points near the edges by about 1 meV.", "Each mass is that of one parabolic band with as many electrons and the same conductivity or Seebeck coefficient.", "The values without an axis are for grains of all orientations side by side.", "While one sign of carrier conducts, the coefficient depends on how the relaxation time changes with energy, and not on its length. The second set of values has scattering in proportion to the density of states, which in doped crystals missed measurements by more, nearly always falling short, and sometimes had the wrong sign.", "The highest power factor is sought among the dopings of 10¹⁷ to 10²¹ per cm³ that give the coefficient the carriers' own sign, and leave the Fermi level within 0.5 eV of the gap.", "Doping only moves the Fermi level in the static crystal's bands, which is crude at 10²¹ per cm³. Phonon drag and polarons are left out, and whether the crystal can be so doped or so heated isn't calculated.", "The remaining notes are on the crystal's structure and ground state.", "Nd is calculated as trivalent, with its 4f electrons held in the core, so their moment and levels are left out. Its PAW file is pslibrary's, regenerated with an added f projector that was set by agreement with VASP.", "The gap in r²SCAN is typically 20 to 30% too narrow, by our tests.", "With spin–orbit coupling a gap in r²SCAN is usually too narrow, so it needn't be nearer the real one than the gap without.", "The ground state's values with spin–orbit coupling are our DFT code's without it, plus the changes that VASP finds in r²SCAN, since our DFT code can't add it with our PAW files that hold 4f electrons in the core."], "caution": "Some of these results are doubtful; see the notes after them.", "values": {"net_doping_per_cm3": [1e+18, 1e+19, 1e+20, 1e+21], "seebeck_coefficient_microvolt_per_K": {"300 K": [-334, -153, -43, null], "600 K": [-426, -234, -83, null], "900 K": [-480, -286, -115, null]}, "seebeck_coefficient_with_scattering_by_density_of_states_microvolt_per_K": {"300 K": [-281, -109, -14, null], "600 K": [-369, -179, -34, null], "900 K": [-419, -225, -56, null]}, "seebeck_coefficient_by_axis_microvolt_per_K": {"a": {"300 K": [-334, -153, -44, null], "600 K": [-426, -235, -85, null], "900 K": [-482, -288, -118, null]}, "c": {"300 K": [-335, -154, -39, null], "600 K": [-424, -231, -70, null], "900 K": [-471, -275, -94, null]}}, "conductivity_over_relaxation_time_1e18_per_ohm_m_s": {"300 K": [0.1, 1.0, 8.0, null], "600 K": [0.094, 0.92, 7.5, null], "900 K": [0.084, 0.82, 6.8, null]}, "conductivity_over_relaxation_time_by_axis_1e18_per_ohm_m_s": {"a": {"300 K": [0.13, 1.3, 10, null], "600 K": [0.12, 1.2, 9.7, null], "900 K": [0.11, 1.1, 8.9, null]}, "c": {"300 K": [0.045, 0.44, 3.4, null], "600 K": [0.041, 0.4, 3.1, null], "900 K": [0.035, 0.35, 2.7, null]}}, "fermi_level_above_the_conduction_band_bottom_eV": {"300 K": [-0.03, 0.04, 0.23, null], "600 K": [-0.13, 0.0, 0.22, null], "900 K": [-0.25, -0.06, 0.19, null]}, "conductivity_mass_in_electron_masses": {"300 K": [0.27, 0.28, 0.35, null], "600 K": [0.3, 0.31, 0.37, null], "900 K": [0.34, 0.34, 0.41, null]}, "seebeck_mass_in_electron_masses": {"300 K": [0.29, 0.29, 0.31, null], "600 K": [0.3, 0.3, 0.31, null], "900 K": [0.3, 0.3, 0.31, null]}, "highest_power_factor_over_relaxation_time_1e10_W_per_m_K2_s": {"300 K": 2.4, "600 K": 6.1, "900 K": 9.8}, "doping_at_that_power_factor_per_cm3": {"300 K": 1e+19, "600 K": 3e+19, "900 K": 5e+19}, "seebeck_coefficient_at_that_power_factor_microvolt_per_K": {"300 K": -135, "600 K": -144, "900 K": -158}}, "structure": {"cell": {"a": 3.978, "c": 9.744}, "sites": [["Nd", "1a", 0, 0, 0], ["Bi", "2h", 0.5, 0.5, 0.2587], ["O", "4i", 0, 0.5, 0.1499], ["I", "1b", 0, 0, 0.5]], "relaxed_in": "r²SCAN", "starting_structure": "a measured one from the Crystallography Open Database"}, "ground_state": {"method": "r²SCAN", "program": "our DFT code", "energy_above_hull_meV_per_atom": 0, "magnetic_order_without_4f_moments": "none"}, "notes_on_the_results": {"notes": ["The bands have a gap of 1.29 eV, against a gap of 1.63 eV without spin–orbit coupling. The 4f electrons of Nd are held in the core. That leaves out their moments, which would scatter the carriers, and their levels, which may lie in the gap and trap them.", "Within 0.3 eV of their bottom, the conduction bands have minima at Γ (one valley).", "The undoped values hang on the gap, and the coefficient above all on the assumption that electrons and holes have the same relaxation time. At 900 K they hold only for a perfect crystal, since a real one's defects can outnumber so few carriers. At 300 and 600 K the gap is too wide for the sums to give them.", "A null Seebeck coefficient at one doping is where the Fermi level would lie over 0.5 eV beyond the gap, which wasn't calculated.", "The remaining notes are on the crystal's structure and ground state.", "The ground state's band edges weren't searched for again with spin–orbit coupling, so its gap with that may be too wide."]}, "run_times": {"this_property": ["VASP, r²SCAN single point, 2 runs (8 atoms): 31 s (32 k-points, light settings) and 1.7 min (128 k-points) on 4 vCPUs.", "VASP, r²SCAN single point with band energies (8 atoms, 64 k-points, bands at 77 k-points): 3.7 min on 4 vCPUs (AMD EPYC).", "VASP, r²SCAN+SOC single point with band energies, 3 runs (8 atoms, 64 k-points): from 13 min (bands at 40 k-points) to 15 min (bands at 126 k-points) on 16 vCPUs (AMD EPYC), summing to 42 min.", "BoltzTraP2, band interpolation and Boltzmann transport (8 atoms, 5 bands, 235 irreducible k-points): 4 s on 4 vCPUs (Intel Xeon).", "BoltzTraP2, band interpolation and search for valleys (8 atoms, 5 bands, 235 irreducible k-points): 2 s on 4 vCPUs (Intel Xeon).", "Together these used 12 vCPU-hours."]}}